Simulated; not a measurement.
{"formula": "MgIrIn", "space_group": "Pmmm", "property": "electric field gradients and quadrupole couplings", "method": {"name": "r²SCAN", "program": "dft", "known_error": "These runs use's own PAW data, which differ from the ground state's."}, "notes": ["The gradients are for atoms at rest. Vzz is the tensor's principal value of largest size. A coupling is the size of eQVzz/h, for the isotope's tabulated quadrupole moment Q (Stone, IAEA, INDC(NDS)-0833, 2021).", "Spin–orbit coupling is left out, which can move the gradients at and beside Ir and In. In our tests it moved some heavy elements' by next to nothing, and Bi's in Bi₂Se₃ by over half."], "caution": "Some of these results are doubtful; see the notes after them.", "values": {"sites": {"Mg": {"Vzz_1e21_V_per_m2": 3.8, "asymmetry": 0.67, "isotope": "25Mg", "quadrupole_coupling_size_MHz": 18.3, "highest_NQR_line_MHz": 5.11}, "Ir": {"Vzz_1e21_V_per_m2": -18.2, "asymmetry": 0.75, "Vzz_axis": "along a (towards a neighbouring Ir)", "isotope": "191Ir", "quadrupole_coupling_size_MHz": 358, "highest_NQR_line_MHz": 195}, "In": {"Vzz_1e21_V_per_m2": 30.5, "asymmetry": 0.75, "isotope": "115In", "quadrupole_coupling_size_MHz": 569, "highest_NQR_line_MHz": 90.4}}}, "structure": {"cell": {"a": 2.974, "b": 4.538, "c": 4.544}, "sites": [["Mg", "1a", 0, 0, 0], ["Ir", "1f", 0.5, 0.5, 0], ["In", "1g", 0, 0.5, 0.5]], "relaxed_in": "r²SCAN", "starting_structure": "a calculated one from the Alexandria database"}, "ground_state": {"method": "r²SCAN", "program": "dft", "energy_above_hull_meV_per_atom": 23, "magnetic_order": "none"}, "notes_on_the_results": {"notes": ["By Löwdin's projections in the DFT code, Ir's d orbitals hold 8.46 electrons, and dxy + dx²−y² − (dxz + dyz)/2 − dz² is +0.15, with z along the axis of Vzz. These counts move charge from anions to cations, so they compare only between sites with like neighbours, and to about 0.03 electron. A positive imbalance makes Vzz more positive, but uneven p orbitals, which aren't counted, often outweigh it.", "The gradient at Ir is less sure than the known error says.", "At Mg and In, a coarser mesh of k-points may change the gradient by up to a quarter, or by 0.04 × 10²¹ V/m² where it is small.", "The remaining notes are on the crystal's structure and ground state.", "The crystal lies 23 meV per atom above another structure of this formula, one built by analogy with a form of MgRhIn, in space group P4_2/mmc."]}, "run_times": {"this_property": ["r²SCAN single point with electric field gradients (3 atoms, 16,200 k-points): 2.8 min on 4 vCPUs (Intel Xeon).", "r²SCAN single point with electric field gradients on a coarser k-mesh as a check (3 atoms, 6,240 k-points): 36 s on 4 vCPUs (Intel Xeon).", "r²SCAN single point (3 atoms, 3,388 k-points): 19 s on 4 vCPUs (AMD EPYC).", "Together these used 15 vCPU-minutes."]}}